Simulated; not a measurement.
{"formula": "RuI2Br", "space_group": "Amm2", "property": "Mössbauer parameters", "of": {"nucleus": "99Ru"}, "method": {"name": "r²SCAN+rVV10", "program": "dft", "known_error": "In our tests its isomer shifts missed 11 measured ones by 0.06 mm/s on average, of a range of 1.9."}, "notes": ["The parameters are for atoms at rest. Velocities are for the γ ray of 89.4 keV. The coupling is eQVzz, for the excited level's tabulated quadrupole moment Q of +231 mb (Stone, IAEA, INDC(NDS)-0833, 2021).", "The isomer shift is against Ru metal, from the density at the nucleus by a straight line that is fitted to the measured shifts of 11 sites. Four of those are complex ions, which we calculated in salts of our own choice. We haven't compared this nucleus's calculated couplings with measured ones.", "Spin–orbit coupling is left out, which can move the gradients at and beside I. In our tests it moved some heavy elements' by next to nothing, and Bi's in Bi₂Se₃ by over half."], "caution": "The crystal's structure or ground state is in some doubt; see the notes after the results.", "values": {"sites": {"Ru": {"isomer_shift_mm_per_s": -0.69, "quadrupole_coupling_mm_per_s": 1.13, "Vzz_1e21_V_per_m2": 14.6, "asymmetry": 0.09, "Vzz_axis": "along a (towards a neighbouring Ru)"}}}, "structure": {"cell": {"a": 6.085, "b": 11.773, "c": 6.904}, "sites": [["Ru", "4c", 0.278, 0, 0], ["I", "2a", 0, 0, 0.3092], ["I", "2b", 0.5, 0, 0.6707], ["I", "4d", 0, 0.1559, 0.851], ["Br", "4e", 0.5, 0.1548, 0.1514]], "relaxed_in": "r²SCAN+rVV10", "starting_structure": "a calculated one from the Open Quantum Materials Database"}, "ground_state": {"method": "r²SCAN+rVV10", "program": "dft", "energy_above_hull_meV_per_atom": 7, "magnetic_order": "none"}, "notes_on_the_results": {"notes": ["By Löwdin's projections, Ru's d orbitals hold 7.20 electrons, and dxy + dx²−y² − (dxz + dyz)/2 − dz² is +0.42, with z along the axis of Vzz. These counts move charge from anions to cations, so they compare only between sites with like neighbours, and to about 0.03 electron. A positive imbalance makes Vzz more positive, but uneven p orbitals, which aren't counted, often outweigh it.", "The remaining notes are on the crystal's structure and ground state.", "The ground state's bands, in r²SCAN+rVV10, touch or overlap only slightly, and that functional can close a real gap.", "Spin–orbit coupling takes the ground state's density of states at the Fermi level from 0.14 to 0.07 per eV per atom."]}, "run_times": {"this_property": ["r²SCAN+rVV10 single point with electric field gradients, 2 runs (8 atoms): 26 s (768 k-points) and 55 s (1,728 k-points) on 16 vCPUs (Intel Xeon).", "r²SCAN+rVV10 single point (8 atoms, 360 k-points): 28 s on 16 vCPUs (Intel Xeon).", "Together these used 29 vCPU-minutes."]}}